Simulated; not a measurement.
{"material": "amorphous SiO₂/largely crystalline HfO₂ with an oxide layer of 75% Sc and 25% La", "family": "dipole layers between amorphous silica and largely crystalline hafnia", "design": {"dopant": "La", "codopant": "Sc", "share": 75}, "added_cations_1e14_per_cm2": {"La": 1.81, "Sc": 5.44}, "method": "Learned potentials made this structure. NEP89 quenched the two films, and PET-MAD relaxed them, and then, with every mass set to 25 u, melted the middle of the stack at 5000 K, held it at 3200 K for 4.5 ps, cooled it to 1400 K in 9 ps and then to 100 K, and relaxed it. r²SCAN at 500 eV (PAW, Γ point, dipole correction) then relaxed it for up to 12 steps, towards 0.12 eV/Å. Atoms tagged 0 stayed where the potentials put them, and those tagged 2 moved as one body. The undoped stacks' and crystalline oxides' values were calculated beforehand in the DFT code, with the same PAW files. A threshold shift is the vacuum step of a blank, which is the same stack with a layer of HfO₂, less this stack's.", "check_against_measurements": "This method missed its check: for six elements, differences between mean shifts were 0.32 V off, where 0.25 was allowed and predicting no change gives 0.44. That supports a large change's direction, and not its size. The other quantities are unchecked. Measured with Sc alone, in other stacks: −0.05 V for a whole film of its oxide, with fixed charge taken out (Adachi et al., ECS Transactions 11(4), 157, 2007).", "limits": "There is no silicon channel, gate metal or fixed charge, and the layer was put at the interface by hand. The potentials have no explicit long-range electrostatics. PET-MAD's energies favour large dipoles more than r²SCAN's do, so it probably exaggerates differences between layers. The slab's free faces can set its gap. The melt's height is fixed by an assumed volume for each oxide, which the added thickness mostly repeats.", "note": "This is one small glass. Its step scatters from glass to glass by 0.6 to 1.2 V, depending on the layer, so only the mean of many is a prediction. A state's shares are as the DFT code divides it among the atoms, and another division would give other shares.", "zero_of_the_shifts": "The blank only adds HfO₂ to HfO₂, which should shift nothing, yet its vacuum step lies 0.26 ± 0.05 V from that of the stack with no layer, for an unknown cause. So the zero of these shifts is unsure by about that much, and those from the blank were mostly more negative than the measured ones.", "threshold_shift_of_all_cells_V": {"mean": -0.344, "standard_error": 0.061, "cells": 128, "mean_from_the_stack_with_no_layer": -0.079}, "r2SCAN": {"vacuum_step_hafnia_less_silica_eV": -0.137, "slab_gap_eV": 3.734, "highest_filled_state_shares": {"O": 0.94, "Si": 0.0, "Hf": 0.01, "La": 0.01, "Sc": 0.04}, "lowest_empty_state_shares": {"O": 0.66, "Si": 0.31, "Hf": 0.0, "La": 0.01, "Sc": 0.01}, "threshold_shift_V": -0.839, "largest_force_left_eV_per_angstrom": 0.06, "dopants": {"La": {"effective_coordination_number": 4.79, "oxygen_bond_angstrom": 2.421, "share_of_its_oxygens_on_Si": 0.1, "share_of_its_oxygens_on_Hf": 0.6}, "Sc": {"effective_coordination_number": 4.75, "oxygen_bond_angstrom": 2.067, "share_of_its_oxygens_on_Si": 0.18, "share_of_its_oxygens_on_Hf": 0.59}}, "Si_O_Si_bridges": 46, "oxygens_on_one_Si": 4, "O_O_bonds": 0}, "structure_from_the_learned_potentials": {"cell_angstrom": [10.5, 10.5, 29.0], "elements": "O O O O O O Si O Si Si Si O O O O O Si Si Si O O O O O O Si Si Si O O O Si O O O O Si O O O O Si O O O O Si Si O O Si Si O O Si O O O O O Si Si Si Si O O O Si O O O Si O O Hf O O Hf O Hf O O O Hf O Hf O O O O Hf O Hf Hf Hf Hf O O O O O O Hf O O O Hf O Hf O O O O Hf O O Hf Hf O O O Hf O O Hf O Hf O O O Hf Hf O O O Hf Hf O O O O Hf O O O O La O La O O Sc Sc O O Sc O O O O Sc Sc Sc O", "tags": "10111001101101000101001001100010000101111001000010001111001111100101010121112212222122111221211121121122211112112222121221122112211122122111222111111111111111111111", "positions_angstrom": [[7.878, 2.653, 9.808], [5.072, 6.774, 6.47], [5.482, 6.128, 9.996], [8.408, 4.378, 11.854], [1.48, 8.24, 11.895], [7.881, 7.636, 6.133], [1.552, 8.604, 6.476], [6.159, 8.454, 10.848], [4.014, 5.445, 9.876], [4.148, 9.952, 6.308], [8.458, 0.145, 11.709], [2.888, 6.154, 10.901], [2.979, 3.093, 6.378], [3.892, 2.094, 12.579], [3.766, 5.393, 8.2], [9.77, 1.144, 8.565], [4.413, 2.364, 6.609], [5.954, 9.054, 12.342], [8.202, 1.289, 8.969], [4.142, 4.007, 10.66], [1.189, 4.68, 7.959], [5.832, 3.13, 6.301], [2.048, 0.223, 12.168], [2.469, 7.542, 7.34], [9.342, 5.638, 5.412], [1.395, 6.807, 11.143], [3.593, 0.635, 11.863], [9.357, 4.074, 5.859], [6.7, 7.83, 8.325], [0.802, 9.751, 7.339], [0.945, 6.903, 9.618], [0.252, 5.694, 8.82], [4.373, 0.968, 5.761], [9.897, 6.681, 7.82], [2.63, 5.498, 5.877], [8.07, 6.669, 10.504], [3.447, 0.871, 8.762], [8.518, 1.713, 12.149], [0.786, 9.881, 9.932], [6.223, 2.935, 11.83], [0.027, 6.118, 11.882], [7.42, 2.819, 6.581], [1.883, 1.278, 8.579], [4.741, 4.46, 13.352], [0.444, 3.66, 5.771], [4.423, 2.023, 8.197], [1.805, 4.212, 6.502], [0.62, 0.262, 8.578], [7.376, 9.867, 12.638], [3.784, 10.035, 7.901], [9.432, 7.019, 6.28], [6.34, 7.835, 6.747], [5.595, 8.052, 13.514], [9.839, 4.815, 9.787], [6.64, 7.264, 9.876], [4.953, 4.824, 16.137], [8.34, 2.939, 5.173], [7.462, 1.465, 7.514], [3.069, 3.424, 14.966], [3.797, 0.725, 10.292], [4.727, 3.464, 12.086], [9.16, 5.562, 11.056], [3.986, 4.782, 14.824], [3.541, 6.37, 6.925], [8.438, 3.956, 7.257], [8.005, 0.101, 10.108], [2.795, 9.296, 5.603], [7.767, 2.952, 11.405], [5.598, 9.187, 6.183], [9.916, 10.005, 12.078], [0.24, 7.899, 5.736], [0.921, 9.738, 11.527], [7.758, 3.051, 21.809], [0.537, 2.945, 18.321], [2.276, 6.552, 19.683], [3.158, 3.457, 18.145], [7.758, 10.052, 21.81], [3.92, 1.297, 22.306], [1.128, 1.148, 19.798], [1.254, 6.546, 23.401], [7.802, 1.299, 23.766], [10.286, 6.548, 22.008], [10.286, 3.048, 22.01], [7.454, 3.058, 19.696], [2.549, 4.797, 23.778], [1.255, 3.046, 23.402], [0.784, 6.704, 17.965], [6.378, 8.303, 19.779], [8.874, 1.311, 19.941], [7.802, 4.799, 23.764], [6.509, 3.046, 23.396], [3.493, 9.844, 18.159], [9.172, 4.797, 22.294], [2.056, 3.028, 19.774], [4.786, 4.816, 18.329], [7.452, 10.122, 19.699], [0.108, 1.297, 23.822], [1.065, 4.873, 19.813], [8.829, 7.955, 15.92], [5.362, 1.296, 23.827], [2.136, 8.384, 15.753], [8.741, 6.502, 18.156], [1.255, 10.046, 23.402], [0.108, 4.798, 23.824], [2.508, 6.55, 21.82], [5.926, 2.969, 18.01], [10.144, 4.821, 18.303], [8.873, 4.827, 20.191], [4.796, 1.256, 18.412], [10.284, 10.046, 22.011], [1.048, 8.242, 19.994], [3.629, 1.349, 20.062], [5.033, 10.047, 22.014], [6.509, 6.546, 23.395], [2.549, 1.3, 23.779], [5.362, 8.296, 23.827], [4.941, 8.232, 18.333], [9.172, 1.297, 22.294], [0.79, 9.813, 18.015], [2.507, 3.051, 21.819], [7.759, 6.551, 21.809], [7.45, 6.443, 19.746], [6.159, 6.434, 18.084], [2.55, 8.299, 23.776], [3.921, 8.296, 22.305], [8.873, 8.242, 20.192], [10.04, 8.227, 18.547], [5.362, 4.796, 23.827], [7.801, 8.298, 23.764], [8.732, 9.828, 18.134], [2.17, 9.938, 19.733], [10.118, 1.096, 18.019], [0.108, 8.296, 23.824], [5.033, 3.047, 22.014], [3.645, 8.265, 20.164], [6.509, 10.046, 23.396], [9.172, 8.297, 22.294], [3.162, 6.175, 14.672], [3.626, 1.463, 16.733], [6.326, 1.32, 19.934], [5.033, 6.546, 22.013], [3.92, 4.796, 22.306], [2.507, 10.053, 21.82], [6.273, 4.734, 19.872], [0.94, 1.257, 16.367], [4.766, 10.161, 12.321], [7.48, 10.031, 15.94], [5.515, 8.19, 16.318], [0.783, 6.689, 15.477], [7.876, 4.854, 15.694], [6.063, 10.183, 18.031], [7.417, 6.565, 16.368], [4.083, 8.16, 14.907], [3.721, 10.218, 14.831], [0.58, 4.63, 16.418], [7.402, 3.061, 16.351], [3.615, 6.583, 18.157], [3.631, 4.861, 20.169], [8.507, 3.54, 18.058], [6.247, 1.612, 15.336], [2.338, 10.268, 16.421], [1.856, 3.02, 16.556], [4.362, 1.592, 14.892], [8.663, 1.401, 16.604]]}, "structure_after_r2SCAN": {"cell_angstrom": [10.5, 10.5, 29.0], "elements": "O O O O O O Si O Si Si Si O O O O O Si Si Si O O O O O O Si Si Si O O O Si O O O O Si O O O O Si O O O O Si Si O O Si Si O O Si O O O O O Si Si Si Si O O O Si O O O Si O O Hf O O Hf O Hf O O O Hf O Hf O O O O Hf O Hf Hf Hf Hf O O O O O O Hf O O O Hf O Hf O O O O Hf O O Hf Hf O O O Hf O O Hf O Hf O O O Hf Hf O O O Hf Hf O O O O Hf O O O O La O La O O Sc Sc O O Sc O O O O Sc Sc Sc O", "tags": "10111001101101000101001001100010000101111001000010001111001111100101010121112212222122111221211121121122211112112222121221122112211122122111222111111111111111111111", "positions_angstrom": [[7.868, 2.65, 9.805], [5.072, 6.774, 6.47], [5.489, 6.096, 9.984], [8.414, 4.352, 11.846], [1.458, 8.236, 11.873], [7.881, 7.636, 6.133], [1.552, 8.604, 6.476], [6.159, 8.438, 10.809], [4.013, 5.435, 9.864], [4.148, 9.952, 6.308], [8.406, 0.126, 11.701], [2.9, 6.15, 10.895], [2.979, 3.093, 6.378], [3.828, 2.076, 12.466], [3.766, 5.393, 8.2], [9.77, 1.144, 8.565], [4.413, 2.364, 6.609], [5.913, 9.005, 12.307], [8.202, 1.289, 8.969], [4.098, 3.956, 10.544], [1.189, 4.68, 7.959], [5.832, 3.13, 6.301], [1.976, 0.242, 12.076], [2.469, 7.542, 7.34], [9.342, 5.638, 5.412], [1.401, 6.781, 11.161], [3.548, 0.584, 11.841], [9.357, 4.074, 5.859], [6.7, 7.83, 8.325], [0.802, 9.751, 7.339], [0.95, 6.882, 9.631], [0.252, 5.694, 8.82], [4.373, 0.968, 5.761], [9.897, 6.681, 7.82], [2.63, 5.498, 5.877], [8.069, 6.642, 10.485], [3.447, 0.871, 8.762], [8.445, 1.69, 12.147], [0.741, 9.84, 9.898], [6.177, 2.986, 11.8], [0.015, 6.101, 11.878], [7.42, 2.819, 6.581], [1.883, 1.278, 8.579], [4.52, 4.49, 13.198], [0.444, 3.66, 5.771], [4.423, 2.023, 8.197], [1.805, 4.212, 6.502], [0.62, 0.262, 8.578], [7.318, 9.846, 12.623], [3.784, 10.035, 7.901], [9.432, 7.019, 6.28], [6.34, 7.835, 6.747], [5.521, 8.018, 13.468], [9.837, 4.804, 9.773], [6.641, 7.235, 9.868], [4.496, 4.919, 15.893], [8.34, 2.939, 5.173], [7.462, 1.465, 7.514], [2.636, 3.542, 14.656], [3.798, 0.669, 10.272], [4.651, 3.45, 11.995], [9.156, 5.536, 11.048], [3.593, 4.874, 14.551], [3.541, 6.37, 6.925], [8.438, 3.956, 7.257], [7.988, 0.094, 10.091], [2.795, 9.296, 5.603], [7.725, 2.947, 11.403], [5.598, 9.187, 6.183], [9.866, 9.975, 12.048], [0.24, 7.899, 5.736], [0.87, 9.718, 11.492], [7.26, 3.122, 21.503], [0.06, 3.02, 17.992], [1.788, 6.612, 19.382], [2.643, 3.609, 17.817], [7.26, 10.123, 21.504], [3.421, 1.369, 22.001], [0.654, 1.206, 19.452], [0.756, 6.618, 23.096], [7.304, 1.371, 23.461], [9.788, 6.62, 21.702], [9.787, 3.119, 21.704], [6.97, 3.125, 19.4], [2.051, 4.868, 23.472], [0.756, 3.118, 23.096], [0.327, 6.759, 17.69], [5.906, 8.371, 19.495], [8.395, 1.388, 19.627], [7.303, 4.87, 23.459], [6.011, 3.117, 23.09], [3.061, 9.917, 17.869], [8.674, 4.869, 21.988], [1.583, 3.106, 19.458], [4.317, 4.886, 18.049], [7.0, 10.189, 19.404], [-0.39, 1.368, 23.516], [0.573, 4.934, 19.524], [8.484, 8.004, 15.659], [4.864, 1.367, 23.522], [1.782, 8.464, 15.431], [8.274, 6.571, 17.858], [0.757, 10.117, 23.096], [-0.391, 4.869, 23.518], [2.01, 6.622, 21.515], [5.455, 3.022, 17.728], [9.667, 4.892, 18.013], [8.391, 4.896, 19.884], [4.359, 1.297, 18.154], [9.786, 10.118, 21.705], [0.565, 8.314, 19.692], [3.143, 1.441, 19.757], [4.534, 10.118, 21.709], [6.01, 6.617, 23.09], [2.051, 1.371, 23.473], [4.863, 8.367, 23.521], [4.476, 8.288, 18.07], [8.674, 1.368, 21.989], [0.357, 9.852, 17.679], [2.009, 3.123, 21.513], [7.261, 6.622, 21.503], [6.978, 6.505, 19.446], [5.701, 6.501, 17.787], [2.051, 8.37, 23.47], [3.423, 8.368, 21.999], [8.395, 8.326, 19.877], [9.573, 8.292, 18.238], [4.863, 4.868, 23.521], [7.303, 8.37, 23.458], [8.293, 9.906, 17.829], [1.7, 9.994, 19.429], [9.692, 1.145, 17.71], [-0.391, 8.367, 23.518], [4.534, 3.118, 21.709], [3.159, 8.338, 19.86], [6.011, 10.117, 23.091], [8.674, 8.368, 21.988], [2.815, 6.271, 14.268], [3.145, 1.562, 16.502], [5.846, 1.376, 19.67], [4.535, 6.617, 21.707], [3.421, 4.868, 22.0], [2.009, 10.124, 21.514], [5.792, 4.803, 19.585], [0.51, 1.324, 16.059], [4.723, 10.101, 12.257], [7.052, 10.112, 15.678], [5.065, 8.282, 16.067], [0.317, 6.802, 15.192], [7.397, 4.942, 15.396], [5.635, 10.254, 17.748], [6.968, 6.651, 16.064], [3.706, 8.25, 14.623], [3.356, 10.333, 14.531], [0.098, 4.73, 16.097], [6.971, 3.141, 16.073], [3.154, 6.658, 17.878], [3.138, 4.922, 19.87], [8.024, 3.629, 17.765], [5.835, 1.681, 15.093], [1.916, 10.348, 16.134], [1.371, 3.122, 16.243], [3.948, 1.725, 14.725], [8.243, 1.489, 16.292]]}, "run_times": ["melt and quench of 2 cells with the learned potential PET-MAD, 64 runs (164 atoms): 1,986 to 5,424 s each on 4 vCPUs (AMD EPYC, Intel Xeon).", "r²SCAN relaxation, 128 runs (164 atoms): 110 to 802 s each on 16 vCPUs (AMD EPYC, Intel Xeon).", "HSE06 single point, 4 runs (164 atoms): 373 to 626 s each on 16 vCPUs (AMD EPYC, Intel Xeon)."]}